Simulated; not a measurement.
{"formula": "AgAsSeO6", "space_group": "P312", "property": "Seebeck coefficient against doping and temperature", "of": {"carriers": "electrons"}, "method": {"name": "Boltzmann equation at a constant relaxation time, on HSE06's bands with spin–orbit coupling, as our own script fitted them to its levels and r²SCAN's", "program": "The DFT code and BoltzTraP2 26.3.1", "known_error": "In our tests on 16 doped crystals with gaps under 1 eV in r²SCAN, it missed 66 measured coefficients by 20 μV/K in the median, and nine in ten by under 70."}, "notes": ["BoltzTraP2 interpolated the bands from 223 k-points that symmetry leaves distinct, and misses further points near the edges by about 1 meV.", "Each mass is that of one parabolic band with as many electrons and the same conductivity or Seebeck coefficient.", "The values without an axis are for grains of all orientations side by side.", "While one sign of carrier conducts, the coefficient depends on how the relaxation time changes with energy, and not on its length. The second set of values has scattering in proportion to the density of states, which in doped crystals missed measurements by more, nearly always falling short, and sometimes had the wrong sign.", "The highest power factor is sought among the dopings of 10¹⁷ to 10²¹ per cm³ that give the coefficient the carriers' own sign, and leave the Fermi level within 0.5 eV of the gap.", "Doping only moves the Fermi level in the static crystal's bands, which is crude at 10²¹ per cm³. Phonon drag and polarons are left out, and whether the crystal can be so doped or so heated isn't calculated.", "The remaining notes are on the crystal's structure and ground state.", "r²SCAN puts Cu's and Ag's filled d levels too high, so such a compound's gap is typically 0.8 to 1.5 eV too narrow, and can close."], "caution": "Some of these results are doubtful; see the notes after them.", "values": {"net_doping_per_cm3": [1e+18, 1e+19, 1e+20, 1e+21], "seebeck_coefficient_microvolt_per_K": {"300 K": [-375, -188, -56, null], "600 K": [-466, -271, -105, null], "900 K": [-520, -324, -145, null]}, "seebeck_coefficient_with_scattering_by_density_of_states_microvolt_per_K": {"300 K": [-326, -146, -33, null], "600 K": [-415, -223, -68, null], "900 K": [-467, -272, -99, null]}, "seebeck_coefficient_by_axis_microvolt_per_K": {"a": {"300 K": [-375, -188, -56, null], "600 K": [-466, -272, -106, null], "900 K": [-520, -324, -145, null]}, "c": {"300 K": [-376, -188, -56, null], "600 K": [-465, -271, -104, null], "900 K": [-519, -322, -143, null]}}, "conductivity_over_relaxation_time_1e18_per_ohm_m_s": {"300 K": [0.07, 0.7, 6.5, null], "600 K": [0.068, 0.67, 6.3, null], "900 K": [0.065, 0.64, 6.1, null]}, "conductivity_over_relaxation_time_by_axis_1e18_per_ohm_m_s": {"a": {"300 K": [0.079, 0.78, 7.3, null], "600 K": [0.076, 0.76, 7.1, null], "900 K": [0.073, 0.73, 6.9, null]}, "c": {"300 K": [0.052, 0.52, 4.8, null], "600 K": [0.05, 0.5, 4.7, null], "900 K": [0.048, 0.48, 4.5, null]}}, "fermi_level_above_the_conduction_band_bottom_eV": {"300 K": [-0.05, 0.03, 0.19, null], "600 K": [-0.15, -0.02, 0.17, null], "900 K": [-0.27, -0.09, 0.15, null]}, "conductivity_mass_in_electron_masses": {"300 K": [0.4, 0.41, 0.44, null], "600 K": [0.42, 0.42, 0.45, null], "900 K": [0.43, 0.44, 0.46, null]}, "seebeck_mass_in_electron_masses": {"300 K": [0.4, 0.4, 0.41, null], "600 K": [0.4, 0.4, 0.41, null], "900 K": [0.41, 0.41, 0.42, null]}, "highest_power_factor_over_relaxation_time_1e10_W_per_m_K2_s": {"300 K": 2.6, "600 K": 7.2, "900 K": 13}, "doping_at_that_power_factor_per_cm3": {"300 K": 2e+19, "600 K": 6e+19, "900 K": 1e+20}, "seebeck_coefficient_at_that_power_factor_microvolt_per_K": {"300 K": -131, "600 K": -136, "900 K": -137}, "gap_of_these_bands_eV": 1.97}, "structure": {"cell": {"a": 4.823, "c": 5.36}, "sites": [["Ag", "1a", 0, 0, 0], ["As", "1d", "1/3", "2/3", 0.5], ["Se", "1f", "2/3", "1/3", 0.5], ["O", "6l", 0.38, 0.0044, 0.3081]], "relaxed_in": "r²SCAN", "starting_structure": "a calculated one from the Alexandria database"}, "ground_state": {"method": "r²SCAN", "program": "dft", "energy_above_hull_meV_per_atom": 42, "magnetic_order": "none"}, "notes_on_the_results": {"notes": ["The bands are r²SCAN's, corrected by a fit to HSE06's own levels at 45 k-points. Near the edges the fit misses a point that is left out of it by about 6 meV, on average.", "The bands have a gap of 1.97 eV, against a gap of 0.70 eV in r²SCAN with spin–orbit coupling.", "Within 0.3 eV of their bottom, the conduction bands have minima at Γ (one valley).", "A null Seebeck coefficient at one doping is where the Fermi level would lie over 0.5 eV beyond the gap, which wasn't calculated."]}, "run_times": {"this_property": ["r²SCAN+SOC single point with band energies, 6 runs (9 atoms, 6×6×6 k-mesh): from 7 s (bands at 15 k-points) to 16 s (bands at 97 k-points) on 16 vCPUs (AMD EPYC), summing to 60 s.", "Gaussian-process model of a hybrid's correction to the bands, 3 runs: 2 s each on 4 vCPUs (AMD EPYC), summing to 6 s.", "HSE06+SOC single point with band energies, 2 runs (9 atoms, 48 k-points, light settings): 2.5 min (bands at 16 k-points) and 2.8 min (bands at 20 k-points) on 16 vCPUs (Intel Xeon).", "BoltzTraP2, band interpolation and Boltzmann transport (9 atoms, 8 bands, 223 irreducible k-points): 9 s on 4 vCPUs (AMD EPYC).", "BoltzTraP2, band interpolation and search for valleys (9 atoms, 8 bands, 223 irreducible k-points): 5 s on 4 vCPUs (AMD EPYC).", "Together these used 1.7 vCPU-hours."]}}